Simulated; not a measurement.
{"guest": "Pd", "face": "ScSi(010)", "about": "Pd in place of Sc, from the face inwards. That bears on whether it gathers at the face of a growing film of ScSi, or is buried in it. The face was cut from the crystal with a = 3.98, b = 9.87, c = 3.66 Å, with Sc outermost.", "method": "Plane-wave PAW DFT in VASP 6.6.1, with its usual datasets at 450 eV. rev-vdW-DF2 made the structures, from the proposals of the learned potential PET-MAD. RPBE, BEEF-vdW and r²SCAN+rVV10 are single points on those, with all lengths scaled to each one's own lattice. The face is an ideal one, in a small cell with no other defect, and energies are electronic unless they say otherwise. The slab is Sc24Si24, 12.5 Å thick with its lowest 16 atoms held, in a cell of 0.58 nm² by 26.1 Å. Its k-mesh is 3×3 for structures and 4×4 shifted for energies, which are extrapolated from a Gaussian smearing of 0.2 eV, and have a dipole correction. The slab's runs have no spin, and each state was tested for a magnet from one start in rev-vdW-DF2. Against rev-vdW-DF2's, lengths are +1.2% in RPBE, +0.1% in BEEF-vdW, +0.2% in r²SCAN+rVV10. The guest is counted from solid Pd, and the atom that it replaces from solid Sc, which needn't be in equilibrium with this compound.", "search": "One Sc atom was replaced in each of 3 of its planes. At each site, PET-MAD relaxed 32 starts up to 1.5 Å off the site, and DFT the lowest one or two that stayed within 2.4 Å of it and left the other atoms on theirs. Any structure in which whole planes of the film had slid was set aside, even if lower, since these values are for the unfaulted film. The guest may be lower between the atoms, on top of the face, or where a neighbour has filled the site, none of which is sought here, and nor is any barrier.", "known_errors": ["Our check against measurements, mostly quoted ones, had only lone atoms in pure metals, with no halogen and only two on a lattice site. It added the interstitials' zero-point energies. For the deepest H's energy against the enthalpy of solution in the bulk, in 14 cases (H), rev-vdW-DF2 was off by a mean 0.11 eV (24% of their mean size), and by 21% in the changes between them, which met our mark. The first figure is 42% in RPBE, 52% in BEEF-vdW and 23% in r²SCAN+rVV10. For the face's state against the deepest, beside the enthalpy of segregation, in 15 cases (C, S, Si and H), rev-vdW-DF2 was off by a mean 0.29 eV (23% of their mean size), and by 56% in the changes between them, which missed our mark. The first figure is 25% in RPBE, 25% in BEEF-vdW and 30% in r²SCAN+rVV10. Those on a lattice site were off by 0.70 eV (50%) and 0.75 eV (79%), against measurements that we had marked beforehand as weak.", "In random samples, the differences between a case's states and tops moved by a mean 0.01 eV (1% of their mean size) and at most 0.10 eV, in 174 cases, with two more k-points each way in rev-vdW-DF2. Lone atoms' formation energies then moved by a mean 0.01 eV (1% of their mean size) and at most 0.14 eV, in 171 cases. The Bader charges' grid wasn't tested.", "Our DFT code, a second code with its own datasets, differed on the energies between states and tops by a mean 0.02 eV (1% of their mean size) and at most 0.14 eV, in 122 cases, and in r²SCAN+rVV10 by a mean 0.02 eV (1% of their mean size) and at most 0.15 eV, in 122 cases. It didn't repeat the formation energies.", "On lattice sites, a larger slab moved those differences in rev-vdW-DF2 by a mean 0.11 eV (13% of their mean size) and at most 0.53 eV, in 18 cases, and the formation energies by a mean 0.09 eV (5% of their mean size) and at most 0.59 eV, in 20 cases.", "Between the atoms, a larger slab moved those differences in rev-vdW-DF2 by a mean 0.08 eV (4% of their mean size) and at most 0.37 eV, in 9 cases, and the formation energies by a mean 0.05 eV (4% of their mean size) and at most 0.20 eV, in 9 cases.", "With three times the starts, on the same potential, 1 of 119 states and 1 of 15 tops were new or over 0.05 eV lower."], "sites": [{"site_under_the_outermost_atoms_Å": 0.0, "the_guest_lies": "in the site", "formation_energy_eV": {"rev-vdW-DF2": 0.85, "RPBE": 0.66, "BEEF-vdW": 0.78, "r²SCAN+rVV10": 0.99, "range": "0.33 eV, 40% of their mean size", "signs": "agree"}, "energy_over_that_at_4.8_Å_eV": {"rev-vdW-DF2": -0.65, "RPBE": -0.7, "BEEF-vdW": -0.63, "r²SCAN+rVV10": -0.72, "range": "0.09 eV, 13% of their mean size", "signs": "agree"}, "in_rev-vdW-DF2": {"move_off_the_site_Å": 0.42, "height_over_the_clean_face's_outermost_atoms_Å": -0.42, "nearest_neighbours_Å": {"Si": [2.59, 2.59, 2.66, 2.66, 2.66, 2.67], "Sc": [2.93, 2.93]}, "bader_charge_e": -0.59, "largest_move_of_a_film_atom_Å": 0.06, "it_and_its_neighbours_Å": "Pd 0.00 0.00 -0.42; Si 1.98 0.00 -2.09; Si -1.98 0.00 -2.09; Si 1.94 1.81 -0.39; Si -1.95 1.81 -0.39; Si 1.94 -1.82 -0.39; Si -1.95 -1.82 -0.39; Sc 0.00 1.87 -2.67; Sc 0.00 -1.87 -2.67"}}, {"site_under_the_outermost_atoms_Å": 2.6, "the_guest_lies": "in the site", "formation_energy_eV": {"rev-vdW-DF2": 1.53, "RPBE": 1.36, "BEEF-vdW": 1.46, "r²SCAN+rVV10": 1.7, "range": "0.34 eV, 22% of their mean size", "signs": "agree"}, "energy_over_that_at_4.8_Å_eV": {"rev-vdW-DF2": 0.04, "RPBE": -0.01, "BEEF-vdW": 0.05, "r²SCAN+rVV10": -0.01, "range": "0.06 eV, of values near zero", "signs": "too near zero to tell"}, "in_rev-vdW-DF2": {"move_off_the_site_Å": 0.49, "height_over_the_clean_face's_outermost_atoms_Å": -2.98, "nearest_neighbours_Å": {"Si": [2.46, 2.55, 2.55]}, "bader_charge_e": -0.66, "largest_move_of_a_film_atom_Å": 0.16, "it_and_its_neighbours_Å": "Pd 0.00 0.00 -2.98; Si 0.00 -0.33 -5.42; Si 1.95 1.37 -2.09; Si -1.96 1.37 -2.09"}}, {"site_under_the_outermost_atoms_Å": 4.8, "the_guest_lies": "in the site", "formation_energy_eV": {"rev-vdW-DF2": 1.5, "RPBE": 1.36, "BEEF-vdW": 1.41, "r²SCAN+rVV10": 1.71, "range": "0.35 eV, 23% of their mean size", "signs": "agree"}, "in_rev-vdW-DF2": {"move_off_the_site_Å": 0.2, "height_over_the_clean_face's_outermost_atoms_Å": -4.63, "nearest_neighbours_Å": {"Si": [2.5, 2.69, 2.72, 2.77, 2.81]}, "bader_charge_e": -0.55, "largest_move_of_a_film_atom_Å": 0.08, "it_and_its_neighbours_Å": "Pd 0.00 0.00 -4.63; Si -0.06 0.02 -2.13; Si 1.86 -1.77 -5.41; Si 1.86 1.82 -5.41; Si -2.00 -1.76 -5.41; Si -2.00 1.82 -5.41"}}], "run_times": ["rev-vdW-DF2 single points on a crystal at several volumes in VASP, 3 runs (1 to 4 atoms): 374 to 665 s each on 16 vCPUs (AMD EPYC).", "RPBE single points on a crystal at several volumes in VASP, 3 runs (1 to 4 atoms): 25 to 237 s each on 16 vCPUs (AMD EPYC).", "BEEF-vdW single points on a crystal at several volumes in VASP, 3 runs (1 to 4 atoms): 225 to 801 s each on 16 vCPUs (AMD EPYC, Intel Xeon).", "r²SCAN+rVV10 single points on a crystal at several volumes in VASP, 3 runs (1 to 4 atoms): 84 to 716 s each on 16 vCPUs (AMD EPYC, Intel Xeon).", "a search with the learned potential PET-MAD, 4 runs (48 atoms): 32 to 50 s each on 16 vCPUs (AMD EPYC, Intel Xeon).", "rev-vdW-DF2 relaxation of a slab in VASP, with the learned potential PET-MAD choosing the steps, 7 runs (48 atoms): 479 to 913 s each on 16 vCPUs (AMD EPYC, Intel Xeon).", "rev-vdW-DF2 single point on a slab in VASP, with Bader's charges by critic2, 4 runs (48 atoms): 344 to 541 s each on 16 vCPUs (AMD EPYC, Intel Xeon).", "RPBE, BEEF-vdW and r²SCAN+rVV10 single points on a slab in VASP, 4 runs (48 atoms): 854 to 1,856 s each on 16 vCPUs (AMD EPYC, Intel Xeon).", "rev-vdW-DF2 test for spin in VASP, 4 runs (48 atoms): 1,075 to 8,707 s each on 16 vCPUs (Intel Xeon)."]}